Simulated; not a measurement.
{"formula": "Ba2Pd4AgSn3", "space_group": "P-4m2", "property": "optical response and colour of a metal", "method": {"name": "r²SCAN", "program": "dft", "known_error": "In our tests on 21 metals, its reflectance near 633 nm missed the measured one by 4 percentage points in the median, but by 19 to 28 in copper, TiN and AuAl₂, and in an earlier test by 38 in VN."}, "notes": ["The spectrum is that of independent particles, without local fields or spin–orbit coupling. The free electrons' damping isn't calculated, but taken as 0.1 eV. The transitions between bands are smeared by 0.1 eV, and their lifetimes, which would smooth peaks and dips, are left out.", "A reflectance is a flat surface's at normal incidence, and the colour is that of its mirror reflection in daylight. They and ε are means over polarisations. The film is free-standing and has that mean ε, and the sunlight is AM1.5G. The sphere is far smaller than the wavelength, and a value for a range is a mean over photon energy.", "The lowest plasmon is taken as the first energy at which ε₁ rises through zero with an ε₂ under 2, or under 5 if that zero is sharp. The strongest peak of energy loss can lie far higher. Over 8 eV ε₁ often grazes zero, so the plasmon can be many eV wide, and another zero could have counted. Its energy hasn't been tested against measurement."], "structure": {"cell": {"a": 4.751, "c": 10.707}, "sites": [["Ba", "2g", 0, 0.5, 0.2519], ["Pd", "1a", 0, 0, 0], ["Pd", "1b", 0.5, 0.5, 0], ["Pd", "2g", 0, 0.5, 0.6313], ["Ag", "1c", 0.5, 0.5, 0.5], ["Sn", "1d", 0, 0, 0.5], ["Sn", "2g", 0, 0.5, 0.8836]], "relaxed_in": "r²SCAN", "starting_structure": "a calculated one from the Alexandria database"}, "values": {"unscreened_plasma_energy_of_free_electrons_eV": 4.21, "least_unscreened_plasma_energy_over_polarisations_eV": 2.85, "polarisation_of_plasmon_and_onset": "across c", "lowest_plasmon_eV": 10.82, "interband_onset_eV": null, "reflectance_percent": {"450 nm": 38, "550 nm": 49, "633 nm": 61, "650 nm": 62}, "permittivity_at_633_nm": {"ε1": -7.0, "ε2": 9.5}, "interband_ε2": {"0.5 eV": 73, "0.75 eV": 45, "1 eV": 23, "1.25 eV": 19, "1.5 eV": 14, "2 eV": 8.5, "3 eV": 7.3, "5 eV": 5.5}, "plasmonic_quality_−ε1/ε2_at_633_nm": 0.74, "colour_CIELAB": {"L*": 77, "a*": 3, "b*": 13, "C*": 13}, "sunlight_absorbed_by_an_opaque_piece_percent": 39, "daylight_through_a_10_nm_film_percent": 45, "width_of_hyperbolic_range_eV": 0.0, "absorption_of_a_small_sphere_in_water_um2_per_um3": {"400 to 700 nm": 31, "700 to 1350 nm": 7.0}, "mean_interband_ε2_from_800_to_2500_nm": 32}, "ground_state": {"method": "r²SCAN", "program": "dft", "energy_above_hull_meV_per_atom": 21, "magnetic_order": "none"}, "notes_on_the_results": {"notes": ["The free electrons' plasma energy is 4.21 eV (4.7 across c and 2.9 along c). The plasmon is given for light polarised across c, where the crystal conducts best. That polarisation's ε₁ first rises through zero at 2.90 eV, but with an ε₂ of 7.4 that is too damped to count as a plasmon. The lowest zero that is sharp, or has little loss, is the plasmon at 10.82 eV.", "For light polarised across c, the ε₂ of the transitions between bands is already over 1 at 0.3 eV, the lowest energy that is looked at, so no onset is given. A clear window, in which it stays under 1 just above the plasmon, is looked for only where the plasmon lies under 5 eV.", "At 633 nm, depending on the polarisation, it reflects 59% across c and 66% along c, a contrast of 8 points by the unrounded values.", "The absorption of a small sphere of it in water has no strong, clear peak between 0.5 and 5 eV, but rises to 68 μm² per μm³ by 5 eV. The sphere's plasmon needs ε₁ near −3.5 and a small ε₂.", "From 4.71 eV to 6.02 eV, ε₁ is negative for one polarisation and positive for another, and that is the widest of several such stretches. But to count as hyperbolic it has to be larger in size than ε₂ in both, and no such range is 0.05 eV wide. Within that stretch it comes nearest at 5.40 eV, where ε is 0.33 + 4.9i across c and −0.37 + 5.3i along c."]}, "run_times": {"this_property": ["r²SCAN single point with independent-particle optics (10 atoms, 256 k-points, 128-point k-mesh for the optics, 179 bands, k·p interpolation between the k-points): 2.6 min on 4 vCPUs (AMD EPYC)."]}}